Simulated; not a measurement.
{"formula": "La2BiNiO6", "space_group": "P2_1/c", "property": "electric field gradients and quadrupole couplings", "method": {"name": "r²SCAN+U (U = 2.4 eV on Ni)", "program": "our DFT code", "known_error": "In our tests on 74 crystals, none a known magnet or with a U, 83 quadrupole couplings lay typically 10% from the measured ones, but small ones can be far off, and in four salts with nearly degenerate d orbitals Fe's Mössbauer splittings were mostly 1.6 to 3 times too large."}, "notes": ["The gradients are for atoms at rest. Vzz is the tensor's principal value of largest size. A coupling is the size of eQVzz/h, for the isotope's tabulated quadrupole moment Q (Stone, IAEA, INDC(NDS)-0833, 2021, and for Bi arXiv:2503.19488). A site's number counts its element's sites in the structure's order. The gradients are calculated with harder PAW data than usual, which can change the gradients at elements other than Bi by about a tenth.", "Spin–orbit coupling is left out, which can move the gradients at and beside Bi. In our tests it moved some heavy elements' by next to nothing, and Bi's in Bi₂Se₃ by over half.", "The gradient at Ni is less sure than the known error says. In our repeats of gradients over 0.3 × 10²¹ V/m² that passed our other checks, our DFT code's and VASP's sizes differed by over a quarter at 17 of 48 sites of Ni and 12 of 44 of Ir, against 4% of all others.", "The gradients are those of the magnetic state, whose order, uneven filling of the orbitals or slight distortion can give a site a gradient or an asymmetry that the structure's symmetry forbids. Where it makes a site's atoms differ, the largest is given. An NQR line leaves out the hyperfine field of that order, which would split it.", "The remaining notes are on the crystal's structure and ground state.", "r²SCAN+U can choose the wrong magnetic order, or give one to a crystal that really has none."], "caution": "Some of these results are doubtful; see the notes after them.", "values": {"sites": {"La": {"Vzz_1e21_V_per_m2": -13.1, "asymmetry": 0.34, "isotope": "139La", "quadrupole_coupling_size_MHz": 65.3, "highest_NQR_line_MHz": 13.8}, "Bi": {"Vzz_1e21_V_per_m2": -5.72, "asymmetry": 0.92, "Vzz_axis": "at 33° to its shortest bond (to O)", "isotope": "209Bi", "quadrupole_coupling_size_MHz": 58.4, "highest_NQR_line_MHz": 9.03}, "Ni": {"Vzz_1e21_V_per_m2": -0.74, "asymmetry": 0.65, "isotope": "61Ni", "quadrupole_coupling_size_MHz": 2.88, "highest_NQR_line_MHz": 1.54}, "O1": {"Vzz_1e21_V_per_m2": 6.99, "asymmetry": 0.11, "isotope": "17O", "quadrupole_coupling_size_MHz": 4.33, "highest_NQR_line_MHz": 1.3}, "O2": {"Vzz_1e21_V_per_m2": 7.2, "asymmetry": 0.23, "isotope": "17O", "quadrupole_coupling_size_MHz": 4.46, "highest_NQR_line_MHz": 1.32}, "O3": {"Vzz_1e21_V_per_m2": 7.03, "asymmetry": 0.21, "isotope": "17O", "quadrupole_coupling_size_MHz": 4.35, "highest_NQR_line_MHz": 1.29}}}, "structure": {"cell": {"a": 5.712, "b": 5.952, "c": 9.93, "beta": 124.21}, "sites": [["La", "4e", 0.2681, 0.0572, 0.7509], ["Bi", "2a", 0, 0, 0], ["Ni", "2d", 0.5, 0, 0.5], ["O", "4e", 0.1491, 0.0422, 0.2607], ["O", "4e", 0.2635, 0.6916, 0.0576], ["O", "4e", 0.3724, 0.2067, 0.0591]], "relaxed_in": "r²SCAN+U (U = 2.4 eV on Ni)", "starting_structure": "a calculated one from the Alexandria database"}, "ground_state": {"method": "r²SCAN+U", "program": "our DFT code", "energy_above_hull_meV_per_atom": 100, "magnetic_order": "ferromagnetic"}, "notes_on_the_results": {"notes": ["By Löwdin's projections, Bi's p orbital along the axis of Vzz holds 0.58 electrons, and the two across it 0.57 each on average. These counts move charge from anions to cations, so they compare only between sites with like neighbours, and to about 0.03 electron. In our tests an imbalance of under 0.2 electron followed the gradient poorly.", "At La, Ni, O1, O2 and O3, a coarser mesh of k-points may change the gradient by up to a quarter, or by 0.04 × 10²¹ V/m² where it is small.", "Where the asymmetry is near 1, Vzz's sign and axis say little.", "The remaining notes are on the crystal's structure and ground state.", "The electrons with a U may settle in several states, and this is the lowest that a search found in this cell.", "The crystal comes out as a metal with its U, which suits insulators: a U favours moments, and an order of charges or orbitals that would open a gap can be missed."]}, "run_times": {"this_property": ["Our DFT code, r²SCAN+U single point with electric field gradients, 2 runs (20 atoms, spin-polarised, 800 eV cutoff): 2.6 min (336 k-points) and 25 min (672 k-points) on 16 vCPUs (AMD EPYC).", "Our DFT code, r²SCAN+U single point (20 atoms, 336 k-points, spin-polarised): 2.0 min on 16 vCPUs (AMD EPYC).", "Together these used 8.0 vCPU-hours."]}}